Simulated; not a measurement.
{"formula": "Fr2CdS2", "space_group": "Ibam", "property": "spin–orbit splittings at the band edges", "method": {"name": "r²SCAN with spin–orbit coupling", "program": "dft", "known_error": "In our tests on 11 semiconductors with no atom heavier than tellurium, r²SCAN's split-off energies were typically 5% under the measured ones (in Carrier and Wei, arXiv:cond-mat/0403409), while its gaps are usually too narrow, and its spin splittings have had only one test against measurement (Sakano et al., arXiv:1205.3005)."}, "notes": ["The bands, and so the gap, were made self-consistent with spin–orbit coupling, with no atom moved.", "The crystal has an inversion, which with time reversal keeps every level twofold, so no band's spins are split.", "Coordinates of k are in the reciprocal axes of the conventional cell.", "The remaining notes are on the crystal's structure and ground state.", "Nearly all the compounds of Fr from which the hull is built are copies of like elements' compounds, so a missing competing phase is likelier than usual.", "The gap in r²SCAN+rVV10 is typically 20 to 30% too narrow, by our tests."], "values": {"r²SCAN_gap_without_the_coupling_eV": 2.46, "r²SCAN_gap_with_the_coupling_eV": 2.45, "valence_top_at": "zone-boundary point k = (0, 1, 0)", "conduction_bottom_at": "Γ", "valence_spin_splitting_meV": 0, "valence_spin_splitting_coefficient_α_eV_Å": 0, "conduction_spin_splitting_meV": 0, "conduction_spin_splitting_coefficient_α_eV_Å": 0}, "structure": {"cell": {"a": 7.433, "b": 14.198, "c": 6.763}, "sites": [["Fr", "8j", 0.1625, 0.35, 0], ["Cd", "4a", 0, 0, 0.25], ["S", "8j", 0.1837, 0.0976, 0]], "relaxed_in": "r²SCAN+rVV10", "starting_structure": "a guess, made by putting other elements into another crystal's structure, with its cell estimated from like compounds, by learned potentials and a fit to DFT's volumes"}, "ground_state": {"method": "r²SCAN+rVV10", "program": "dft", "energy_above_hull_meV_per_atom": 0, "magnetic_order": "none"}, "notes_on_the_results": {"notes": ["Without the coupling, neither edge is a threefold level that lies clear of the other bands, so no split-off energy is given."]}, "run_times": {"this_property": ["r²SCAN single point, 2 runs (10 atoms): 11 s (32 k-points) and 38 s (120 k-points) on 4 vCPUs.", "r²SCAN single point with band energies (10 atoms, 32 k-points, bands at 61 k-points): 12 s on 16 vCPUs (Intel Xeon).", "r²SCAN single point with band energies, 2 runs (10 atoms, 32 k-points): 11 s (bands at 11 k-points) and 23 s (bands at 10 k-points) on 4 vCPUs.", "r²SCAN+SOC single point with band energies (10 atoms, 32 k-points, with a search for the band edges over many further k-points): 3.0 min on 16 vCPUs (AMD EPYC).", "Together these used 56 vCPU-minutes."]}}